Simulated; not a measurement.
{"formula": "CsGdNiO3", "space_group": "Cmcm", "property": "altermagnetism and spin splitting", "method": {"name": "r²SCAN+U (U = 2.4 eV on Ni)", "program": "dft", "known_error": "Its classing of a given order agreed with a second analysis for all 137 antiferromagnets in our tests, so it is as sure as the calculated order and structure."}, "notes": ["These values belong to the calculated collinear order, which may well not be the real one, and another order would have others.", "The remaining notes are on the crystal's structure and ground state.", "In our tests on oxides, the gap in r²SCAN with a U missed measured ones by 0.5 eV on average, and was about as often too wide as too narrow.", "r²SCAN+U can choose the wrong magnetic order, or give one to a crystal that really has none."], "caution": "The crystal's structure or ground state is in some doubt; see the notes after the results.", "values": {"is_altermagnet": false, "largest_spin_moment_within_a_sphere_μB": 6.85, "best_other_order_less_best_altermagnet_meV_per_magnetic_atom": -11}, "structure": {"cell": {"a": 3.566, "b": 13.34, "c": 9.311}, "sites": [["Cs", "4c", 0, 0.2798, 0.25], ["Gd", "4a", 0, 0, 0], ["Ni", "4c", 0, 0.5568, 0.25], ["O", "4c", 0, 0.9775, 0.25], ["O", "8f", 0, 0.3958, 0.5551]], "relaxed_in": "r²SCAN+U (U = 2.4 eV on Ni)", "starting_structure": "a calculated one from the Open Quantum Materials Database"}, "ground_state": {"method": "r²SCAN+U", "program": "dft", "energy_above_hull_meV_per_atom": 97, "magnetic_order": "antiferromagnetic"}, "notes_on_the_results": {"notes": ["In the calculated order, Ni spins are opposed in all of the Ni–Ni pairs at 3.57 Å and in all at 4.90 Å. In the calculated order, Gd spins are opposed in all of the Gd–Gd pairs at 3.57 Å and in all at 4.66 Å. The real crystal's pattern can be another.", "It isn't an altermagnet, since a translation takes one spin's atoms to the other's, which makes the two spins' bands the same at every k-point. Of the orders that were searched, the best altermagnet lies 11 meV per Gd or Ni atom higher. That compares the best order of each sort on the structure and k-points of the search's rougher runs, and so leaves out what each gains by relaxing.", "The remaining notes are on the crystal's structure and ground state.", "In rougher runs, whose k-points may differ, another magnetic order lies only 2.8 meV per Gd or Ni atom above the one that is given, and has a gap in r²SCAN+U that is about 0.6 eV narrower."]}}